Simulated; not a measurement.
{"formula": "Na3Lu(CO3)3", "space_group": "Ama2", "property": "refractive index and optical absorption", "method": {"name": "r²SCAN by independent particles, moved to HSE06's gap, without excitons, local fields, phonons or spin–orbit coupling", "program": "dft", "known_error": "In our tests on 54 crystals with direct gaps over 1.2 eV, it missed the refractive index measured below the gap by 3% on average, while Abbe numbers were about a quarter too high, and absorption near the edge was often only half the measured."}, "notes": ["r²SCAN puts lutetium's filled 4f level too high, so it may form the valence top here or mix into it, where a real crystal's doesn't.", "The onsets share the error of HSE06's gap. In our tests on 19 crystals other than halides to which it gave over 6 eV, HSE06 missed the measured gap, mostly an edge of absorption, by 0.65 eV on average, and was usually too narrow.", "The remaining notes are on the crystal's structure and ground state.", "The gap in r²SCAN is typically 20 to 30% too narrow, by our tests."], "structure": {"cell": {"a": 9.78, "b": 10.816, "c": 6.956}, "sites": [["Na", "4a", 0, 0, 0], ["Na", "4b", 0.25, 0.0196, 0.3129], ["Na", "4b", 0.25, 0.298, 0.4268], ["Lu", "4b", 0.25, 0.2277, 0.9253], ["C", "4b", 0.25, 0.0137, 0.7012], ["C", "8c", 0.0018, 0.2907, 0.7532], ["O", "4b", 0.25, 0.0138, 0.8895], ["O", "4b", 0.25, 0.1199, 0.6192], ["O", "4b", 0.25, 0.4125, 0.1073], ["O", "8c", 0.0149, 0.1876, 0.8398], ["O", "8c", 0.1103, 0.358, 0.734], ["O", "8c", 0.1144, 0.1712, 0.1916]], "relaxed_in": "r²SCAN", "starting_structure": "a guess, made by putting other elements into another crystal's structure, and relaxing or resizing it with learned potentials"}, "values": {"refractive_index_at_long_wavelengths": 1.6, "electronic_permittivity": 2.57, "refractive_index_at_589_nm": 1.62, "refractive_index_at_589_nm_by_polarisation": {"along a": 1.62, "along b": 1.65, "along c": 1.58}, "birefringence_at_long_wavelengths": 0.064, "birefringence_at_589_nm": 0.067, "abbe_number": 63, "onset_of_direct_absorption_at_1_per_μm_eV": 7.4, "onset_above_band_gap_eV": 0.47, "onset_of_direct_absorption_at_10_per_μm_eV": 7.89, "direct_absorption_at_589_nm_per_μm": 0, "efficiency_of_an_ideal_solar_cell_0.5_μm_thick_by_direct_absorption_percent": 0.0}, "ground_state": {"method": "r²SCAN", "program": "dft", "energy_above_hull_meV_per_atom": 0, "magnetic_order": "none"}, "notes_on_the_results": {"notes": ["Every transition is moved up by 1.24 eV, which makes the least direct gap 6.93 eV, as in HSE06. That is also its band gap. The calculated cell is nearly 2 copies of a smaller one, whose bands it folds together, so the least direct gap here may be an indirect gap of that smaller cell.", "The transition across r²SCAN's least direct gap, at Γ in this cell's folded zone, is forbidden or nearly so: its Kane energy 2|p|²/m is under 0.01 eV. The first transition at that point whose mean Kane energy is 1 eV or more lies 1.58 eV higher.", "Direct absorption that is under 1 per μm, but can still matter in a thick piece, begins at the least direct gap of 6.93 eV.", "The polarisations' onsets lie close together: their spread, from where one reaches 1 per μm to where all do, is 0.05 eV.", "Up to 14 eV, the mean ε₂, smoothed by 0.1 eV, has peaks of 4.7 at 8.9 eV and 1.8 at 11.3 eV."]}, "run_times": {"this_property": ["HSE06 single point with band energies (32 atoms, 18 k-points, bands at 5 k-points): 60 s on 16 vCPUs (Intel Xeon).", "r²SCAN single point with independent-particle optics (32 atoms, 48 k-points, 24-point k-mesh for the optics, 218 bands, k·p interpolation between the k-points): 4.1 min on 4 vCPUs (Intel Xeon).", "r²SCAN single point with independent-particle optics (32 atoms, 48 k-points, 1 k-point for the optics, 70 empty bands): 1.7 min on 4 vCPUs (Intel Xeon).", "Together these used 39 vCPU-minutes."]}}